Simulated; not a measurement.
{"material": "amorphous SiO₂/largely crystalline HfO₂ with an oxide layer of 75% La and 25% Al", "family": "dipole layers between amorphous silica and largely crystalline hafnia", "design": {"dopant": "La", "codopant": "Al", "share": 25}, "added_cations_1e14_per_cm2": {"Al": 1.81, "La": 5.44}, "method": "Learned potentials made this structure. NEP89 quenched the two films, and PET-MAD relaxed them, and then, with every mass set to 25 u, melted the middle of the stack at 5000 K, held it at 3200 K for 4.5 ps, cooled it to 1400 K in 9 ps and then to 100 K, and relaxed it. r²SCAN at 500 eV (PAW, Γ point, dipole correction) then relaxed it for up to 12 steps, towards 0.12 eV/Å. Atoms tagged 0 stayed where the potentials put them, and those tagged 2 moved as one body. The undoped stacks' and crystalline oxides' values were calculated beforehand in the DFT code, with the same PAW files. A threshold shift is the vacuum step of a blank, which is the same stack with a layer of HfO₂, less this stack's.", "check_against_measurements": "This method missed its check: for six elements, differences between mean shifts were 0.32 V off, where 0.25 was allowed and predicting no change gives 0.44. That supports a large change's direction, and not its size. The other quantities are unchecked. Measured with Al alone, in other stacks: +40 mV for each 10¹⁴/cm² (Suarez-Segovia et al., IEEE Electron Device Letters), and +0.12 V for 0.56 nm of its oxide (Zheng et al., IEEE Transactions on Electron Devices, 2022).", "limits": "There is no silicon channel, gate metal or fixed charge, and the layer was put at the interface by hand. The potentials have no explicit long-range electrostatics. PET-MAD's energies favour large dipoles more than r²SCAN's do, so it probably exaggerates differences between layers. The slab's free faces can set its gap. The melt's height is fixed by an assumed volume for each oxide, which the added thickness mostly repeats.", "note": "This is one small glass. Its step scatters from glass to glass by 0.6 to 1.2 V, depending on the layer, so only the mean of many is a prediction. A state's shares are as the DFT code divides it among the atoms, and another division would give other shares.", "zero_of_the_shifts": "The blank only adds HfO₂ to HfO₂, which should shift nothing, yet its vacuum step lies 0.26 ± 0.05 V from that of the stack with no layer, for an unknown cause. So the zero of these shifts is unsure by about that much, and those from the blank were mostly more negative than the measured ones.", "threshold_shift_of_all_cells_V": {"mean": -0.486, "standard_error": 0.073, "cells": 128, "mean_from_the_stack_with_no_layer": -0.221}, "r2SCAN": {"vacuum_step_hafnia_less_silica_eV": -1.288, "slab_gap_eV": 4.091, "highest_filled_state_shares": {"O": 0.93, "Si": 0.0, "Hf": 0.0, "La": 0.04, "Al": 0.02}, "lowest_empty_state_shares": {"O": 0.39, "Si": 0.02, "Hf": 0.03, "La": 0.56, "Al": 0.01}, "threshold_shift_V": -1.097, "largest_force_left_eV_per_angstrom": 0.107, "dopants": {"Al": {"effective_coordination_number": 3.94, "oxygen_bond_angstrom": 1.774, "share_of_its_oxygens_on_Si": 0.14, "share_of_its_oxygens_on_Hf": 0.43}, "La": {"effective_coordination_number": 4.53, "oxygen_bond_angstrom": 2.37, "share_of_its_oxygens_on_Si": 0.45, "share_of_its_oxygens_on_Hf": 0.4}}, "Si_O_Si_bridges": 44, "oxygens_on_one_Si": 8, "O_O_bonds": 0}, "structure_from_the_learned_potentials": {"cell_angstrom": [10.5, 10.5, 29.0], "elements": "O Si Si Si O O O Si O O O Si Si O Si O Si Si Si O Si O O Si O O O Si Si O O O O O Si O O Si O O Si O O O O Si O O Si O O O O Si O Si O O O Si Si O O Si O O O O O O O O Hf O O Hf O O O O Hf O O Hf Hf O Hf O O O Hf O Hf O O O O O Hf O Hf O O O Hf O O Hf O O Hf Hf O O Hf O O O O Hf Hf O O O O Hf O Hf O O Hf O O O Hf O O O Hf O Hf O O Hf La Al O O O O La La La O O La O O O O O O La Al", "tags": "11100011111001000110111001011001110001011000001100101011000001110010000121212211121221122211111221212111221211112122221122111122221211222222112111111111111111111111", "positions_angstrom": [[4.193, 9.171, 10.94], [4.157, 0.017, 9.962], [7.301, 7.884, 9.878], [1.159, 3.825, 5.849], [6.919, 7.622, 5.865], [6.469, 1.469, 6.086], [0.106, 4.098, 9.77], [0.557, 3.828, 11.327], [7.431, 7.809, 13.135], [7.185, 9.394, 10.43], [3.29, 1.142, 10.703], [8.874, 3.632, 6.174], [10.361, 4.846, 8.35], [6.654, 3.756, 14.304], [3.841, 4.795, 5.653], [1.033, 4.197, 7.436], [7.846, 0.888, 6.764], [7.182, 0.409, 9.851], [2.898, 8.216, 10.643], [4.77, 3.497, 5.254], [1.02, 6.652, 12.718], [10.468, 0.634, 10.442], [10.018, 7.365, 12.96], [8.081, 8.376, 6.749], [1.217, 0.791, 8.086], [5.497, 2.1, 16.388], [1.856, 8.238, 7.267], [7.948, 4.716, 14.183], [0.769, 10.287, 9.34], [8.982, 2.022, 6.468], [10.392, 9.069, 8.718], [0.844, 1.719, 16.311], [6.038, 6.875, 10.211], [8.51, 7.196, 10.739], [2.26, 1.358, 6.983], [3.602, 4.779, 7.252], [3.718, 9.927, 8.476], [9.496, 1.253, 11.615], [2.317, 4.683, 5.06], [9.92, 2.812, 11.886], [4.844, 6.238, 9.279], [7.567, 8.204, 8.308], [1.594, 2.268, 5.834], [10.159, 4.002, 5.223], [4.715, 6.122, 5.331], [6.066, 3.047, 6.137], [5.442, 7.618, 15.018], [5.604, 0.78, 9.836], [0.318, 7.854, 7.742], [0.245, 6.421, 8.516], [1.845, 9.321, 10.099], [8.157, 9.908, 6.207], [2.133, 7.487, 11.878], [4.162, 3.597, 8.194], [1.954, 3.25, 11.945], [7.011, 7.6, 14.726], [7.372, 3.883, 5.613], [3.384, 2.216, 7.795], [7.768, 0.681, 8.349], [3.17, 9.232, 7.1], [5.41, 7.195, 6.341], [4.452, 4.601, 9.529], [9.531, 8.811, 19.964], [8.526, 6.909, 12.332], [5.585, 6.609, 7.856], [2.811, 0.039, 6.207], [3.457, 7.048, 9.628], [9.612, 7.793, 6.621], [8.996, 4.578, 7.497], [4.389, 8.449, 6.409], [5.712, 3.369, 7.709], [8.182, 5.352, 12.67], [4.194, 0.071, 23.511], [1.794, 1.796, 20.252], [5.666, 0.072, 22.126], [3.053, 0.066, 19.897], [2.901, 8.828, 23.883], [8.186, 7.07, 21.932], [7.056, 1.85, 20.24], [6.998, 8.848, 20.19], [0.508, 1.863, 18.466], [8.189, 3.571, 21.933], [9.797, 0.085, 18.169], [4.194, 3.571, 23.514], [6.778, 5.324, 22.417], [4.33, 5.434, 20.023], [0.625, 5.267, 18.566], [5.661, 7.072, 22.124], [0.095, 1.821, 23.934], [0.094, 8.822, 23.936], [5.935, 2.025, 18.454], [9.592, 5.363, 20.008], [8.509, 3.604, 19.809], [7.17, 3.647, 18.292], [1.844, 5.309, 20.248], [2.94, 0.072, 21.925], [5.342, 8.82, 23.939], [1.771, 8.827, 20.264], [9.446, 3.571, 23.514], [4.526, 7.071, 18.056], [1.527, 5.326, 22.412], [9.565, 1.81, 19.982], [1.909, 3.52, 18.347], [6.714, 0.333, 14.641], [1.531, 1.823, 22.41], [0.41, 7.075, 22.121], [1.032, 5.321, 16.54], [6.781, 1.821, 22.419], [4.328, 8.976, 19.701], [1.901, 0.029, 18.253], [5.812, 8.806, 18.333], [8.41, 7.071, 19.776], [5.666, 3.572, 22.127], [7.06, 5.358, 20.248], [1.53, 8.824, 22.409], [0.415, 0.073, 22.12], [0.092, 5.323, 23.936], [5.339, 5.323, 23.94], [9.831, 7.035, 18.118], [3.218, 3.574, 19.823], [9.444, 7.072, 23.513], [8.192, 0.065, 21.933], [4.665, 3.622, 18.46], [4.692, 9.91, 16.832], [7.044, 7.13, 18.253], [8.393, 0.08, 19.758], [2.938, 3.574, 21.929], [9.448, 0.069, 23.513], [8.152, 5.324, 23.887], [8.155, 1.824, 23.888], [0.478, 8.802, 18.502], [2.898, 5.328, 23.883], [6.93, 0.124, 18.241], [7.687, 6.101, 15.082], [6.779, 8.822, 22.417], [2.934, 7.081, 21.927], [0.413, 3.574, 22.121], [2.902, 1.825, 23.882], [4.191, 7.074, 23.512], [5.342, 1.821, 23.939], [3.213, 7.121, 19.773], [3.836, 0.848, 14.435], [8.152, 8.821, 23.89], [5.785, 5.364, 18.533], [3.878, 2.279, 12.526], [5.26, 0.536, 15.515], [9.382, 4.215, 14.741], [1.594, 6.39, 14.199], [9.575, 0.497, 13.027], [1.866, 7.124, 18.32], [8.735, 0.223, 15.118], [1.14, 3.688, 15.019], [10.011, 6.924, 15.689], [0.638, 8.862, 16.367], [7.997, 1.289, 10.936], [2.285, 10.438, 15.963], [4.348, 1.542, 19.656], [0.527, 5.318, 11.973], [5.399, 5.092, 16.504], [9.907, 3.584, 18.228], [8.064, 8.522, 15.578], [3.696, 3.922, 14.741], [3.678, 6.386, 15.83], [5.313, 3.656, 15.49]]}, "structure_after_r2SCAN": {"cell_angstrom": [10.5, 10.5, 29.0], "elements": "O Si Si Si O O O Si O O O Si Si O Si O Si Si Si O Si O O Si O O O Si Si O O O O O Si O O Si O O Si O O O O Si O O Si O O O O Si O Si O O O Si Si O O Si O O O O O O O O Hf O O Hf O O O O Hf O O Hf Hf O Hf O O O Hf O Hf O O O O O Hf O Hf O O O Hf O O Hf O O Hf Hf O O Hf O O O O Hf Hf O O O O Hf O Hf O O Hf O O O Hf O O O Hf O Hf O O Hf La Al O O O O La La La O O La O O O O O O La Al", "tags": "11100011111001000110111001011001110001011000001100101011000001110010000121212211121221122211111221212111221211112122221122111122221211222222112111111111111111111111", "positions_angstrom": [[4.183, 9.232, 10.92], [4.152, 0.074, 9.936], [7.253, 7.911, 9.843], [1.159, 3.825, 5.849], [6.919, 7.622, 5.865], [6.469, 1.469, 6.086], [0.032, 4.017, 9.712], [0.482, 3.841, 11.256], [7.369, 7.883, 12.851], [7.138, 9.411, 10.409], [3.262, 1.228, 10.581], [8.874, 3.632, 6.174], [10.361, 4.846, 8.35], [6.485, 3.832, 13.936], [3.841, 4.795, 5.653], [1.033, 4.197, 7.436], [7.846, 0.888, 6.764], [7.176, 0.43, 9.851], [2.91, 8.276, 10.568], [4.77, 3.497, 5.254], [0.936, 6.713, 12.511], [10.452, 0.673, 10.424], [9.953, 7.439, 12.74], [8.081, 8.376, 6.749], [1.217, 0.791, 8.086], [5.322, 2.221, 16.015], [1.856, 8.238, 7.267], [7.785, 4.793, 13.898], [0.744, 10.312, 9.329], [8.982, 2.022, 6.468], [10.392, 9.069, 8.718], [0.666, 1.815, 15.906], [6.004, 6.897, 10.217], [8.534, 7.209, 10.54], [2.26, 1.358, 6.983], [3.602, 4.779, 7.252], [3.718, 9.927, 8.476], [9.494, 1.264, 11.625], [2.317, 4.683, 5.06], [9.879, 2.843, 11.899], [4.835, 6.25, 9.268], [7.567, 8.204, 8.308], [1.594, 2.268, 5.834], [10.159, 4.002, 5.223], [4.715, 6.122, 5.331], [6.066, 3.047, 6.137], [5.256, 7.758, 14.588], [5.604, 0.834, 9.83], [0.318, 7.854, 7.742], [0.245, 6.421, 8.516], [1.844, 9.381, 10.076], [8.157, 9.908, 6.207], [2.109, 7.522, 11.758], [4.162, 3.597, 8.194], [1.887, 3.335, 11.872], [6.837, 7.697, 14.406], [7.372, 3.883, 5.613], [3.384, 2.216, 7.795], [7.768, 0.681, 8.349], [3.17, 9.232, 7.1], [5.41, 7.195, 6.341], [4.438, 4.606, 9.532], [9.367, 8.967, 19.52], [8.478, 6.952, 12.122], [5.585, 6.609, 7.856], [2.811, 0.039, 6.207], [3.459, 7.092, 9.566], [9.612, 7.793, 6.621], [8.996, 4.578, 7.497], [4.389, 8.449, 6.409], [5.712, 3.369, 7.709], [8.096, 5.399, 12.396], [4.03, 0.221, 23.069], [1.623, 1.922, 19.816], [5.503, 0.222, 21.684], [2.885, 0.201, 19.454], [2.738, 8.978, 23.441], [8.023, 7.22, 21.489], [6.892, 1.989, 19.812], [6.832, 9.002, 19.75], [0.352, 1.989, 18.055], [8.026, 3.721, 21.49], [9.591, 0.231, 17.704], [4.031, 3.721, 23.071], [6.615, 5.474, 21.975], [4.164, 5.581, 19.599], [0.458, 5.384, 18.173], [5.498, 7.222, 21.681], [-0.068, 1.971, 23.492], [-0.069, 8.972, 23.494], [5.763, 2.165, 18.051], [9.425, 5.49, 19.603], [8.346, 3.731, 19.378], [7.015, 3.77, 17.861], [1.692, 5.457, 19.816], [2.777, 0.222, 21.483], [5.178, 8.97, 23.497], [1.604, 8.974, 19.824], [9.283, 3.721, 23.072], [4.378, 7.212, 17.649], [1.364, 5.476, 21.97], [9.404, 1.924, 19.56], [1.755, 3.636, 17.924], [6.653, 0.459, 14.385], [1.368, 1.973, 21.968], [0.247, 7.224, 21.679], [0.838, 5.395, 16.181], [6.618, 1.971, 21.977], [4.163, 9.126, 19.262], [1.726, 0.151, 17.806], [5.651, 8.937, 17.901], [8.255, 7.208, 19.351], [5.503, 3.722, 21.684], [6.905, 5.49, 19.822], [1.367, 8.974, 21.967], [0.252, 0.223, 21.678], [-0.071, 5.473, 23.494], [5.176, 5.473, 23.497], [9.681, 7.155, 17.741], [3.061, 3.708, 19.393], [9.28, 7.222, 23.071], [8.029, 0.215, 21.491], [4.512, 3.764, 18.051], [4.51, 10.027, 16.432], [6.891, 7.259, 17.843], [8.216, 0.218, 19.319], [2.775, 3.724, 21.487], [9.285, 0.219, 23.07], [7.989, 5.474, 23.445], [7.992, 1.974, 23.446], [0.321, 8.939, 18.069], [2.735, 5.478, 23.44], [6.772, 0.268, 17.785], [7.464, 6.181, 14.759], [6.616, 8.972, 21.974], [2.771, 7.231, 21.485], [0.25, 3.724, 21.679], [2.739, 1.974, 23.44], [4.028, 7.224, 23.07], [5.179, 1.971, 23.497], [3.053, 7.27, 19.334], [3.746, 0.977, 14.074], [7.989, 8.971, 23.447], [5.633, 5.508, 18.132], [3.953, 2.514, 12.301], [5.149, 0.642, 15.155], [9.202, 4.345, 14.517], [1.473, 6.448, 13.99], [9.652, 0.512, 13.025], [1.714, 7.271, 17.873], [8.641, 0.282, 15.12], [0.976, 3.762, 14.632], [9.807, 6.967, 15.366], [0.402, 9.0, 15.948], [7.997, 1.291, 10.944], [2.098, 10.538, 15.477], [4.17, 1.684, 19.235], [0.434, 5.37, 11.795], [5.269, 5.225, 16.117], [9.746, 3.701, 17.828], [7.828, 8.579, 15.35], [3.589, 4.037, 14.368], [3.525, 6.507, 15.439], [5.173, 3.778, 15.154]]}, "run_times": ["melt and quench of 2 cells with the learned potential PET-MAD, 64 runs (164 atoms): 2,437 to 4,564 s each on 4 vCPUs (AMD EPYC, Intel Xeon).", "r²SCAN relaxation, 128 runs (164 atoms): 139 to 1,220 s each on 16 vCPUs (AMD EPYC, Intel Xeon).", "HSE06 single point, 4 runs (164 atoms): 522 to 1,167 s each on 16 vCPUs (AMD EPYC, Intel Xeon)."]}